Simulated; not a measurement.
{"formula": "Ca4Pd3Sb8", "space_group": "P-4m2", "property": "Mössbauer parameters", "of": {"nucleus": "121Sb"}, "method": {"name": "r²SCAN+rVV10", "program": "dft", "known_error": "In our tests its isomer shifts missed 16 measured ones by 0.5 mm/s on average, and its quadrupole couplings missed 83 measured ones of various elements, three of them Sb's, by 10% in the median."}, "notes": ["The parameters are for atoms at rest. Velocities are for the γ ray of 37.13 keV. The coupling is eQVzz, for the ground level's tabulated quadrupole moment Q of −543 mb (Stone, IAEA, INDC(NDS)-0833, 2021). A site's number counts its element's sites in the structure's order.", "The isomer shift is against InSb, from the density at the nucleus by a straight line that is fitted to the measured shifts of 16 sites. In our tests that line put InSb itself at +0.47 mm/s, and not at zero. How well it ranks similar crystals hasn't been tested.", "Spin–orbit coupling is left out, which can move the gradients at and beside Sb. In our tests it moved some heavy elements' by next to nothing, and Bi's in Bi₂Se₃ by over half."], "values": {"sites": {"Sb1": {"isomer_shift_mm_per_s": -1.64, "quadrupole_coupling_mm_per_s": 15.65, "Vzz_1e21_V_per_m2": -35.7, "asymmetry": 0.03, "Vzz_axis": "along c"}, "Sb2": {"isomer_shift_mm_per_s": -1.61, "quadrupole_coupling_mm_per_s": 17.0, "Vzz_1e21_V_per_m2": -38.8, "asymmetry": 0.0, "Vzz_axis": "along c"}, "Sb3": {"isomer_shift_mm_per_s": -0.18, "quadrupole_coupling_mm_per_s": -5.17, "Vzz_1e21_V_per_m2": 11.8, "asymmetry": 0.63, "Vzz_axis": "along c"}, "Sb4": {"isomer_shift_mm_per_s": 0.18, "quadrupole_coupling_mm_per_s": -4.48, "Vzz_1e21_V_per_m2": 10.2, "asymmetry": 0.04, "Vzz_axis": "along c"}}, "mean_isomer_shift_mm_per_s": -0.81}, "structure": {"cell": {"a": 4.421, "c": 19.624}, "sites": [["Ca", "2g", 0, 0.5, 0.1258], ["Ca", "2g", 0, 0.5, 0.619], ["Pd", "1a", 0, 0, 0], ["Pd", "1b", 0.5, 0.5, 0], ["Pd", "1c", 0.5, 0.5, 0.5], ["Sb", "2e", 0, 0, 0.2514], ["Sb", "2f", 0.5, 0.5, 0.2528], ["Sb", "2g", 0, 0.5, 0.4334], ["Sb", "2g", 0, 0.5, 0.9241]], "relaxed_in": "r²SCAN+rVV10", "starting_structure": "a calculated one from the Alexandria database"}, "ground_state": {"method": "r²SCAN+rVV10", "program": "dft", "energy_above_hull_meV_per_atom": 78, "magnetic_order": "none"}, "notes_on_the_results": {"notes": ["By Löwdin's projections, Sb1's valence shell holds 1.72 s and 3.43 p electrons, of which the p orbital along the axis of Vzz holds 1.43 electrons, and the two across it 1.00 each on average; Sb2's valence shell holds 1.72 s and 3.44 p electrons, of which the p orbital along the axis of Vzz holds 1.45 electrons, and the two across it 1.00 each on average; Sb3's valence shell holds 1.65 s and 3.62 p electrons, of which the p orbital along the axis of Vzz holds 1.12 electrons, and the two across it 1.25 each on average. These counts move charge from anions to cations, so they compare only between sites with like neighbours, and to about 0.03 electron. In our tests such counts followed large changes of a gradient, but not always those of about 10%. In a few test crystals an s electron was worth about −19 mm/s of shift, and a p electron +1."]}, "run_times": {"this_property": ["r²SCAN+rVV10 single point with electric field gradients, 2 runs (15 atoms): 33 s (256 k-points) and 47 s (484 k-points) on 16 vCPUs (Intel Xeon).", "r²SCAN+rVV10 single point (15 atoms, 256 k-points): 28 s on 16 vCPUs (AMD EPYC).", "Together these used 29 vCPU-minutes."]}}